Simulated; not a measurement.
{"material": "amorphous Sb₂₂Te₃₂Se₂₄S₂₂", "nominal_atomic_percent": {"S": 22.0, "Sb": 22.0, "Se": 24.0, "Te": 32.0}, "how_its_cells_were_made": "A learned potential (a NEP) cooled 6 melts of about 100 atoms (starting temperature 1200 K) at 0.7 K/ps, under 0.3 GPa, and another, PET-MAD, annealed them. VASP, in r²SCAN+rVV10 without spin, then relaxed each glass's atoms and volume at 0 K. The melts were cooled under a load, which was chosen to bring six trial glasses near their measured densities. So fast a quench leaves more disorder than a real glass has, and the composition may really crystallise or unmix.", "cell": "Number 2 of 6. One cell's values scatter about the glass's.", "atoms_in_the_cell": {"S": 22, "Sb": 22, "Se": 24, "Te": 32}, "structure": {"method": "A learned potential's quench, last relaxed in r²SCAN+rVV10 by our DFT code.", "cubic_cell_side_angstrom": 14.665, "positions_angstrom": {"S": [[1.9, 0.16, 11.28], [0.5, 12.3, 0.7], [0.04, 5.09, 9.61], [14.48, 10.36, 12.25], [3.04, 6.8, 3.54], [1.57, 8.19, 6.86], [7.55, 12.05, 12.35], [6.04, 9.11, 3.05], [4.41, 0.83, 13.48], [6.77, 10.09, 6.51], [8.19, 12.26, 9.11], [4.85, 11.52, 9.64], [2.21, 9.28, 1.14], [6.95, 6.92, 11.48], [1.83, 3.09, 13.04], [12.93, 14.13, 10.3], [14.33, 6.73, 1.05], [8.97, 8.24, 4.65], [7.84, 3.08, 4.47], [3.85, 5.36, 10.72], [13.01, 1.29, 13.18], [8.45, 3.04, 8.0]], "Sb": [[7.85, 10.38, 4.28], [0.33, 7.11, 4.96], [5.91, 5.97, 9.47], [9.88, 1.01, 7.98], [6.59, 1.8, 6.27], [2.06, 5.24, 8.23], [1.99, 0.73, 13.74], [11.3, 14.54, 12.13], [9.37, 6.19, 11.36], [6.09, 12.82, 7.9], [7.4, 7.08, 2.71], [14.51, 9.96, 1.04], [9.67, 4.32, 5.56], [3.54, 2.08, 11.47], [14.25, 12.67, 13.1], [11.47, 8.86, 3.71], [2.06, 6.93, 0.45], [5.06, 8.4, 6.02], [14.22, 8.32, 8.37], [13.19, 3.99, 7.94], [6.95, 10.51, 10.48], [14.02, 1.65, 10.76]], "Se": [[5.02, 1.34, 4.02], [0.83, 4.67, 5.89], [10.1, 10.01, 1.71], [12.74, 7.33, 6.42], [7.85, 1.29, 13.91], [1.03, 7.05, 12.64], [5.61, 0.47, 9.24], [8.28, 14.4, 6.24], [6.66, 6.27, 5.75], [10.55, 5.14, 3.16], [2.5, 2.58, 8.34], [9.92, 6.52, 8.77], [11.74, 2.98, 9.92], [4.98, 8.28, 8.71], [14.0, 10.08, 3.6], [3.43, 11.33, 12.87], [3.07, 13.79, 7.2], [10.14, 8.54, 12.24], [11.72, 12.39, 13.49], [5.46, 6.44, 0.73], [0.14, 0.96, 4.12], [8.46, 13.31, 0.64], [6.92, 3.41, 13.25], [9.07, 8.03, 0.89]], "Te": [[3.31, 4.52, 3.77], [12.21, 7.62, 13.66], [12.06, 13.31, 5.14], [13.01, 4.6, 3.78], [11.78, 9.97, 10.02], [12.4, 5.3, 12.21], [4.85, 4.61, 6.37], [14.25, 4.14, 1.39], [1.82, 10.85, 10.96], [10.97, 3.5, 13.84], [11.06, 1.37, 1.92], [3.75, 13.53, 4.32], [0.21, 1.59, 7.76], [13.93, 1.08, 1.74], [6.76, 10.85, 14.29], [13.73, 11.07, 8.21], [4.93, 4.13, 1.51], [4.49, 13.1, 1.57], [0.08, 13.02, 4.34], [10.93, 10.85, 5.73], [2.34, 11.41, 7.08], [2.69, 7.69, 10.87], [7.74, 0.48, 10.62], [4.98, 9.24, 12.87], [9.65, 9.03, 8.48], [11.46, 2.12, 5.83], [8.78, 5.01, 14.46], [8.01, 2.19, 1.74], [10.36, 13.42, 2.53], [7.77, 3.25, 10.61], [3.01, 10.7, 4.5], [6.87, 14.28, 2.55]]}}, "density": {"method": "The volume that VASP's r²SCAN+rVV10 gave after the learned potential's quench.", "known_error": "It was about 4% under the measured density in 32 chalcogenide glasses and films.", "g_per_cm3": 4.93}, "thermal_conductivity": {"method": "Calculated by the harmonic theory of Allen and Feldman, in r²SCAN+rVV10 without spin, by our plane-wave PAW DFT code. That relaxed the cell's atoms again at its volume, to 0.003 eV/Å, and found its force constants by perturbation theory, at 300 eV and Γ. They were interpolated to 4×4×4 wavevectors. The long-ranged forces of the Born charges are left out in this cell, where the filled and empty levels at that k-point, which may be a defect's, lie within 0.5 eV, and the levels there are smeared by 0.05 eV. A mode's diffusivity sums its couplings to the others by the heat flux, and we gave that sum's delta function a Gaussian's standard deviation of 0.34 meV, which is four spacings of the lower half of the modes. The modes have Bose–Einstein statistics, and the structure is frozen at every temperature. Anharmonicity, the long free paths of sound waves, any electrons' heat and a film's interfaces are left out.", "known_error": "It usually reads low, and it failed its check on changes. For about 35 chalcogenide glasses and films at room temperature, it gave a median of about 0.75 of the measured value, and 0.6 to 1.15 for eight in ten. Most bulk selenides read about 0.7, as did Ge₂Sb₂Te₅, the best-measured film, while one laboratory's films and two Te-rich glasses mostly read high. It followed the changes among bulk Ge–Ga–Se glasses, but among like tellurides it did worse than assuming none. Other temperatures are unchecked, and many such glasses soften or crystallise below 600 K.", "cautions": ["Some of these results are doubtful; see the notes after them."], "at_300_k_w_per_m_k": 0.159, "along_x_y_and_z_at_300_k_w_per_m_k": [0.145, 0.179, 0.153], "by_temperature_w_per_m_k": {"100 K": 0.148, "150 K": 0.154, "200 K": 0.157, "250 K": 0.158, "300 K": 0.159, "400 K": 0.16, "500 K": 0.16, "600 K": 0.16}, "notes_on_the_results": {"cautions": ["In this cell, some interpolated modes away from Γ are imaginary, and are left out.", "In this cell, halving or doubling the Gaussian changes the value at 300 K by 14%.", "In this cell, halving or doubling the Gaussian changes the value at 100 K by 16%."]}}, "run_times": ["r²SCAN+rVV10 relaxation, perturbation theory and Allen–Feldman sums in our DFT code (100 atoms): 990 s on 16 vCPUs (AMD EPYC)."]}